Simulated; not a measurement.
{"formula": "MgMn3(P2O7)2", "space_group": "P2_1/c", "property": "Bader charges", "method": {"name": "r²SCAN+U (U = 1.7 eV on Mn), with Bader's analysis of the density", "program": "our DFT code", "known_error": "In our tests on over 100 crystals, our DFT code's and VASP's mean charges of an element differed by 0.01 e in the median, and by about 0.3 e at most, in perchlorates, where our DFT code's match a calculation with all the electrons."}, "notes": ["Sites are numbered by element in the order of the structure's list, and are given only where an element's atoms differ by 0.05 e or more.", "A Bader charge is not an oxidation state: in a salt it's usually smaller, and in an alloy it also counts how the atoms share the space.", "Our own script averages the atoms' charges, and gives any maximum of the density on a bond between two like atoms of a non-metal or metalloid to those atoms.", "The remaining notes are on the crystal's structure and ground state.", "In our tests on oxides of divalent Mn or Ni, the gap in r²SCAN with a U was mostly too narrow, by up to 1.8 eV.", "r²SCAN+U can choose the wrong magnetic order, or give one to a crystal that really has none."], "caution": "The crystal's structure or ground state is in some doubt; see the notes after the results.", "structure": {"cell": {"a": 7.426, "b": 7.406, "c": 9.84, "beta": 113.52}, "sites": [["Mg", "2a", 0, 0, 0], ["Mn", "2b", 0.5, 0, 0], ["Mn", "4e", 0.3105, 0.1231, 0.4784], ["P", "4e", 0.0882, 0.1001, 0.6973], ["P", "4e", 0.3553, 0.7039, 0.1824], ["O", "4e", 0.1204, 0.5599, 0.8279], ["O", "4e", 0.1222, 0.2497, 0.6047], ["O", "4e", 0.1619, 0.5838, 0.1484], ["O", "4e", 0.2132, 0.1214, 0.8651], ["O", "4e", 0.2817, 0.6198, 0.6002], ["O", "4e", 0.4744, 0.5978, 0.1148], ["O", "4e", 0.4593, 0.7144, 0.3501]], "relaxed_in": "r²SCAN+U (U = 1.7 eV on Mn)", "starting_structure": "a calculated one from the Materials Project"}, "values": {"mean_charges_e": {"Mg": 1.81, "Mn": 1.61, "P": 3.88, "O": -1.58}, "charges_of_unlike_sites_e": {"O1": -1.56, "O2": -1.59, "O3": -1.63, "O4": -1.59, "O5": -1.59, "O6": -1.56, "O7": -1.56}, "mean_basin_volumes_Å3": {"Mg": 5.7, "Mn": 10.0, "P": 2.8, "O": 14.4}}, "ground_state": {"method": "r²SCAN+U", "program": "our DFT code", "energy_above_hull_meV_per_atom": 59, "magnetic_order": "ferrimagnetic", "kind_of_order_is_decided_in_this_method": false}, "notes_on_the_results": {"notes": ["The remaining notes are on the crystal's structure and ground state.", "The magnetic order is undecided, since the lowest states are too close to rank with confidence.", "The gap depends on the order: in r²SCAN+U and on the same k-points, another state, with opposed spins and no net moment, has a gap that is 0.06 eV wider."]}, "run_times": {"this_property": ["Our DFT code, r²SCAN+U single point with Bader charges (44 atoms, 80 k-points, spin-polarised): 2.3 min on 16 vCPUs (Intel Xeon)."]}}